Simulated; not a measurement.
{"formula": "LaIrPt", "space_group": "P-6m2", "property": "orbital make-up of the electronic states", "method": {"name": "r²SCAN, with Löwdin's projections of the states", "program": "our DFT code", "known_error": "In our tests on 61 crystals, our DFT code and VASP agreed within 0.05 eV on a centre and 1 point on a share nine times in ten, but another choice of orbitals often changes a share by 10 to 60% of itself, and typically moves a centre by 0.1 eV, or by 0.3 for an early metal's d and 0.7 for a metal's p."}, "notes": ["Our DFT code projects the states on free atoms' orbitals, made orthogonal by Löwdin's method, and our own script averages over energy, so counts and shares are approximate.", "A shell's centre is the mean energy of the middle 80% of its filled states, over all its element's atoms, and its marks are the means around their 10% and 90% points. Its count includes its share of the bonds, so a formally empty shell has one too.", "Energies are from the Fermi level, and states are counted down to −12 eV, or −17 for La 5d. A shell may have gaps between its marks, so its centre is a mean and needn't be a level. Weight in a distant band can pull a mark far out, and the centre too.", "Densities of states are of both spins, and are converged to about 5%, except beside narrow peaks and in dips. Those at the Fermi level are averaged over about 0.1 eV, so beside a steep edge they take in its tail.", "The rest of the states lies in shells that aren't named, such as most elements' outer s, or in no orbital, as between the atoms. Most metals' empty p shells aren't projected on, so their neighbours' counts and shares take in part of that weight.", "The d shell of La is wide enough to take in part of the neighbours' states, so its weight in the filled states and at the Fermi level can be too high.", "The f shell of La is empty in the free atom, so its count is mixed in from other states, and its weight in the filled states and at the Fermi level depends much on the projection.", "These states are calculated without spin–orbit coupling, which would split Ir 5d and Pt 5d."], "values": {"filled_shells": {"La 5d": {"electrons_per_atom": 2.0, "centre_eV": -2.71, "lower_mark_eV": -5.2, "upper_mark_eV": -0.9}, "La 4f": {"electrons_per_atom": 0.2, "centre_eV": -1.68, "lower_mark_eV": -4.3, "upper_mark_eV": -0.3}, "Ir 5d": {"electrons_per_atom": 8.1, "centre_eV": -2.12, "lower_mark_eV": -4.6, "upper_mark_eV": -0.4}, "Pt 5d": {"electrons_per_atom": 8.9, "centre_eV": -3.42, "lower_mark_eV": -4.9, "upper_mark_eV": -0.9}}, "states_at_the_fermi_level_per_eV_per_atom": 0.25, "mean_states_per_eV_per_atom_in_ranges_from_the_fermi_level": {"−1.5 to 0 eV": 1.27, "−0.3 to 0 eV": 0.78, "0 to 0.3 eV": 0.089, "0 to 1.5 eV": 0.46}, "shares_at_the_fermi_level_percent": {"Ir 5d": 61, "Pt 5d": 29, "La 5d": 3, "La 4f": 2, "the rest": 5}, "states_at_the_fermi_level_per_eV_per_atom_of_its_element": {"La 5d": 0.024, "La 4f": 0.013, "Ir 5d": 0.45, "Pt 5d": 0.22}}, "structure": {"cell": {"a": 4.368, "c": 4.094}, "sites": [["La", "1a", 0, 0, 0], ["Ir", "1d", "1/3", "2/3", 0.5], ["Pt", "1f", "2/3", "1/3", 0.5]], "relaxed_in": "r²SCAN", "starting_structure": "a calculated one from the Alexandria database"}, "ground_state": {"method": "r²SCAN", "program": "our DFT code", "energy_above_hull_meV_per_atom": 79, "magnetic_order": "none"}, "notes_on_the_results": {"notes": ["Within 1.5 eV of the Fermi level the density of states, per eV and atom and averaged over about 0.1 eV, is highest (1.79) at −0.50 eV. It stays above half of that from −2.58 to −0.18 eV, which reaches beyond those 1.5 eV. Within 1.5 eV of the Fermi level it is lowest (0.064) at +0.20 eV.", "The remaining notes are on the crystal's structure and ground state.", "Another structure of this formula, one from Alexandria in space group Imma, lies 62 meV per atom below the crystal."]}, "run_times": {"this_property": ["Our DFT code, r²SCAN single point with density of states (3 atoms, 9×9×9 k-mesh, 4,624-point k-mesh for the density of states): 13 s on 4 vCPUs (AMD EPYC)."]}}